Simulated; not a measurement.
{"formula": "Sr3V2O8", "space_group": "R-3m", "property": "elastic stiffness", "method": {"name": "r²SCAN, from the stresses under strains of about 1% with the atoms relaxed, at 0 K", "program": "dft", "known_error": "In our tests of r²SCAN on semiconductors and insulators without moments, the bulk modulus was typically 6% from the measured one (167 crystals), and the shear modulus 4%, mostly too high (57)."}, "notes": ["The constants are the independent ones, in Voigt's notation, with x along a and y in the plane of a and b.", "The first three moduli are a polycrystal's, as Hill's means of Reuss's and Voigt's bounds, and they give the sound speeds and the Debye temperature. The hydrostatic bulk modulus is a single crystal's, in the limit of zero pressure. The minimum conductivity is Cahill's estimate of what vibrations alone would carry in the same solid fully disordered, at high temperature, and isn't the crystal's.", "An elastically stable crystal can still have unstable vibrations.", "The remaining notes are on the crystal's structure and ground state.", "In our tests on thirteen oxides of pentavalent V, the gap in r²SCAN was from 13% narrower than the measured one to 30% wider, and more often wider."], "structure": {"cell": {"a": 5.609, "c": 20.119}, "sites": [["Sr", "3a", 0, 0, 0], ["Sr", "6c", 0, 0, 0.202], ["V", "6c", 0, 0, 0.4061], ["O", "6c", 0, 0, 0.322], ["O", "18h", 0.1659, 0.8341, 0.5652]], "relaxed_in": "r²SCAN", "starting_structure": "a measured one from the Crystallography Open Database"}, "values": {"bulk_modulus_GPa": 91.0, "shear_modulus_GPa": 38.8, "young_modulus_GPa": 102, "poisson_ratio": 0.31, "elastically_stable": true, "elastic_constants_GPa": {"C11": 127, "C12": 54.3, "C13": 67.9, "C33": 215, "C44": 34.7, "C14": -3.0}, "density_g_per_cm3": 4.48, "hydrostatic_bulk_modulus_GPa": 87.7, "bulk_modulus_bounds_GPa": [87.7, 94.4], "shear_modulus_bounds_GPa": [37.8, 39.8], "universal_anisotropy_index": 0.34, "bulk_over_shear_modulus": 2.35, "young_moduli_along_x_y_z_GPa": [95.3, 95.3, 164], "linear_compressibilities_along_x_y_z_per_TPa": [4.93, 4.93, 1.54], "longitudinal_sound_speed_km_per_s": 5.65, "transverse_sound_speed_km_per_s": 2.94, "mean_sound_speed_km_per_s": 3.29, "debye_temperature_K": 406, "minimum_lattice_thermal_conductivity_W_per_m_K": 1.1}, "ground_state": {"method": "r²SCAN", "program": "dft", "energy_above_hull_meV_per_atom": 0, "magnetic_order": "none"}, "run_times": {"this_property": ["r²SCAN relaxation in a fixed cell for the elastic constants, 4 runs (13 atoms, 100 k-points): from 17 s (6 steps) to 49 s (5 steps) on 16 vCPUs, summing to 1.7 min.", "r²SCAN relaxation in a fixed cell for the elastic constants (13 atoms, 100 k-points, 1 step): 14 s on 4 vCPUs (Intel Xeon).", "Together these used 28 vCPU-minutes."]}}